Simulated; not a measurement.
{"series": "On surfaces of ZrF₄, a metal atom takes 1 HCOO in exchange for the surface's halide", "what_changes": "the face or the site", "about": "These values are gathered from the members' own records, and the series may have further members that aren't given here. A pair of members is compared in the methods that have both. The methods disagree on it if two put it in opposite orders, each by more than any stated margin, and it's otherwise too close to tell if one is within that margin. Signs are counted likewise. A percentage is null where the mean size is within the margin. Agreement between methods doesn't show that they're right.", "quantities": [{"quantity": "the energy to take up the last ligand from its acid, in eV", "methods_and_checks": ["A model of a step in thermal atomic layer etching. Materials and reagents are varied systematically, so this pair needn't be a known or workable etch. Each value is the energy of its equation's right side less the left, so a large positive one is a very unfavourable step. What isn't in square brackets is a gas. Each gas is the one written molecule, though some would condense or form dimers, as those of Al and Ga do strongly. Plane-wave PAW DFT, with no zero-point terms. Learned potentials proposed the structures, r²SCAN+rVV10 converged them, and any other method is a single point on those. RPBE has no dispersion term, so can put a state that dispersion binds, as it does a large adsorbed molecule, far too high. This sort missed our check against the temperatures at which chlorosilanes and TiCl₄ begin to etch fluoride powders, which tests only an order. Over 17 cases, the energy of an atom's whole removal from one flat face in r²SCAN+rVV10 put 28 of 38 like pairs (74%) in the measured order, where the mark was 75% and chance gives 50%. Those cases rest on seven slabs, and no other ligand or sort of surface was tested. With two or more ligands on the atom, one search alone can miss a far lower form. "], "members": [{"member": "β-ZrF₄(-111)", "note": "[surface] + HCOOH → [Zr with 1 HCOO] + HF.", "r²SCAN+rVV10": 0.0, "HSE06-D3(BJ)": 0.05, "rev-vdW-DF2": 0.13, "RPBE": 0.67, "ωB97M-V": -0.03}, {"member": "β-ZrF₄(100)", "note": "[surface] + HCOOH → [Zr with 1 HCOO] + HF.", "r²SCAN+rVV10": -0.51, "HSE06-D3(BJ)": -0.47, "rev-vdW-DF2": -0.33, "RPBE": 0.3, "ωB97M-V": -0.54}, {"member": "β-ZrF₄(100) with one added ZrF₄ unit", "note": "[surface] + HCOOH → [Zr with 1 HCOO] + HF. It starts from a rebuilt surface, 0.06 eV below the prepared one in r²SCAN+rVV10, in which the Zr atom has 6 F as neighbours. HSE06-D3(BJ), rev-vdW-DF2 and above all RPBE put the prepared surface below the rebuilt one, which shifts their values wherever only one side is rebuilt.", "r²SCAN+rVV10": -0.52, "HSE06-D3(BJ)": -0.45, "rev-vdW-DF2": -0.36, "RPBE": 0.23, "ωB97M-V": -0.56}], "agreement": {"margin": 0.03, "all methods but RPBE": {"on_each_member's_sign": {"agree": 2, "disagree": 0, "too_close_to_tell": 1}, "on_each_pair's_order": {"agree": 2, "disagree": 0, "too_close_to_tell": 1}}, "all methods": {"on_each_member's_sign": {"agree": 0, "disagree": 2, "too_close_to_tell": 1}, "on_each_pair's_order": {"agree": 2, "disagree": 0, "too_close_to_tell": 1}}, "HSE06-D3(BJ) against r²SCAN+rVV10": {"on_each_member's_sign": {"agree": 2, "disagree": 0, "too_close_to_tell": 1}, "on_each_pair's_order": {"agree": 2, "disagree": 0, "too_close_to_tell": 1}, "mean_difference": 0.0533, "mean_absolute_difference_as_percent_of_the_mean_size": 15.5, "mean_absolute_difference_in_changes_between_members_as_percent_of_their_mean_size": 5.8}, "rev-vdW-DF2 against r²SCAN+rVV10": {"on_each_member's_sign": {"agree": 2, "disagree": 0, "too_close_to_tell": 1}, "on_each_pair's_order": {"agree": 2, "disagree": 0, "too_close_to_tell": 1}, "mean_difference": 0.157, "mean_absolute_difference_as_percent_of_the_mean_size": 45.6, "mean_absolute_difference_in_changes_between_members_as_percent_of_their_mean_size": 9.6}, "ωB97M-V against r²SCAN+rVV10": {"on_each_member's_sign": {"agree": 2, "disagree": 0, "too_close_to_tell": 1}, "on_each_pair's_order": {"agree": 2, "disagree": 0, "too_close_to_tell": 1}, "mean_difference": -0.0333, "mean_absolute_difference_as_percent_of_the_mean_size": 9.7, "mean_absolute_difference_in_changes_between_members_as_percent_of_their_mean_size": 1.9}, "RPBE against r²SCAN+rVV10": {"on_each_member's_sign": {"agree": 0, "disagree": 2, "too_close_to_tell": 1}, "on_each_pair's_order": {"agree": 2, "disagree": 0, "too_close_to_tell": 1}, "mean_difference": 0.743, "mean_absolute_difference_as_percent_of_the_mean_size": 216.5, "mean_absolute_difference_in_changes_between_members_as_percent_of_their_mean_size": 26.9}}}, {"quantity": "the energy for the atom to leave with its ligands, in eV", "methods_and_checks": ["A model of a step in thermal atomic layer etching. Materials and reagents are varied systematically, so this pair needn't be a known or workable etch. Each value is the energy of its equation's right side less the left, so a large positive one is a very unfavourable step. What isn't in square brackets is a gas. Each gas is the one written molecule, though some would condense or form dimers, as those of Al and Ga do strongly. Plane-wave PAW DFT, with no zero-point terms. Learned potentials proposed the structures, r²SCAN+rVV10 converged them, and any other method is a single point on those. RPBE has no dispersion term, so can put a state that dispersion binds, as it does a large adsorbed molecule, far too high. This sort missed our check against the temperatures at which chlorosilanes and TiCl₄ begin to etch fluoride powders, which tests only an order. Over 17 cases, the energy of an atom's whole removal from one flat face in r²SCAN+rVV10 put 28 of 38 like pairs (74%) in the measured order, where the mark was 75% and chance gives 50%. Those cases rest on seven slabs, and no other ligand or sort of surface was tested. With two or more ligands on the atom, one search alone can miss a far lower form. "], "members": [{"member": "β-ZrF₄(-111)", "note": "[Zr with 1 HCOO] → [vacancy] + ZrF₃(HCOO).", "r²SCAN+rVV10": 2.96, "HSE06-D3(BJ)": 2.6, "rev-vdW-DF2": 2.18, "RPBE": 0.29, "ωB97M-V": 2.98}, {"member": "β-ZrF₄(100)", "note": "[Zr with 1 HCOO] → [vacancy] + ZrF₃(HCOO).", "r²SCAN+rVV10": 4.17, "HSE06-D3(BJ)": 3.8, "rev-vdW-DF2": 3.18, "RPBE": 0.79, "ωB97M-V": 4.23}, {"member": "β-ZrF₄(100) with one added ZrF₄ unit", "note": "[Zr with 1 HCOO] → [vacancy] + ZrF₃(HCOO). It starts from a rebuilt surface, 0.06 eV below the prepared one in r²SCAN+rVV10, in which the Zr atom has 6 F as neighbours. HSE06-D3(BJ), rev-vdW-DF2 and above all RPBE put the prepared surface below the rebuilt one, which shifts their values wherever only one side is rebuilt.", "r²SCAN+rVV10": 2.83, "HSE06-D3(BJ)": 2.22, "rev-vdW-DF2": 1.85, "RPBE": -0.66, "ωB97M-V": 2.88}], "agreement": {"margin": 0.03, "all methods but RPBE": {"on_each_member's_sign": {"agree": 3, "disagree": 0}, "on_each_pair's_order": {"agree": 3, "disagree": 0}}, "all methods": {"on_each_member's_sign": {"agree": 2, "disagree": 1}, "on_each_pair's_order": {"agree": 3, "disagree": 0}}, "HSE06-D3(BJ) against r²SCAN+rVV10": {"on_each_member's_sign": {"agree": 3, "disagree": 0}, "on_each_pair's_order": {"agree": 3, "disagree": 0}, "mean_difference": -0.447, "mean_absolute_difference_as_percent_of_the_mean_size": 13.5, "mean_absolute_difference_in_changes_between_members_as_percent_of_their_mean_size": 18.7}, "rev-vdW-DF2 against r²SCAN+rVV10": {"on_each_member's_sign": {"agree": 3, "disagree": 0}, "on_each_pair's_order": {"agree": 3, "disagree": 0}, "mean_difference": -0.917, "mean_absolute_difference_as_percent_of_the_mean_size": 27.6, "mean_absolute_difference_in_changes_between_members_as_percent_of_their_mean_size": 15.7}, "ωB97M-V against r²SCAN+rVV10": {"on_each_member's_sign": {"agree": 3, "disagree": 0}, "on_each_pair's_order": {"agree": 3, "disagree": 0}, "mean_difference": 0.0433, "mean_absolute_difference_as_percent_of_the_mean_size": 1.3, "mean_absolute_difference_in_changes_between_members_as_percent_of_their_mean_size": 3.0}, "RPBE against r²SCAN+rVV10": {"on_each_member's_sign": {"agree": 2, "disagree": 1}, "on_each_pair's_order": {"agree": 3, "disagree": 0}, "mean_difference": -3.18, "mean_absolute_difference_as_percent_of_the_mean_size": 95.8, "mean_absolute_difference_in_changes_between_members_as_percent_of_their_mean_size": 61.2}}}, {"quantity": "the energy of the whole removal from this site, in eV", "methods_and_checks": ["A model of a step in thermal atomic layer etching. Materials and reagents are varied systematically, so this pair needn't be a known or workable etch. Each value is the energy of its equation's right side less the left, so a large positive one is a very unfavourable step. What isn't in square brackets is a gas. Each gas is the one written molecule, though some would condense or form dimers, as those of Al and Ga do strongly. Plane-wave PAW DFT, with no zero-point terms. Learned potentials proposed the structures, r²SCAN+rVV10 converged them, and any other method is a single point on those. RPBE has no dispersion term, so can put a state that dispersion binds, as it does a large adsorbed molecule, far too high. This sort missed our check against the temperatures at which chlorosilanes and TiCl₄ begin to etch fluoride powders, which tests only an order. Over 17 cases, the energy of an atom's whole removal from one flat face in r²SCAN+rVV10 put 28 of 38 like pairs (74%) in the measured order, where the mark was 75% and chance gives 50%. Those cases rest on seven slabs, and no other ligand or sort of surface was tested. With two or more ligands on the atom, one search alone can miss a far lower form. "], "members": [{"member": "β-ZrF₄(-111)", "note": "[surface] + HCOOH → [vacancy] + ZrF₃(HCOO) + HF.", "r²SCAN+rVV10": 2.96, "HSE06-D3(BJ)": 2.65, "rev-vdW-DF2": 2.31, "RPBE": 0.96, "ωB97M-V": 2.95}, {"member": "β-ZrF₄(100)", "note": "[surface] + HCOOH → [vacancy] + ZrF₃(HCOO) + HF.", "r²SCAN+rVV10": 3.66, "HSE06-D3(BJ)": 3.33, "rev-vdW-DF2": 2.85, "RPBE": 1.09, "ωB97M-V": 3.7}, {"member": "β-ZrF₄(100) with one added ZrF₄ unit", "note": "[surface] + HCOOH → [vacancy] + ZrF₃(HCOO) + HF. It starts from a rebuilt surface, 0.06 eV below the prepared one in r²SCAN+rVV10, in which the Zr atom has 6 F as neighbours. HSE06-D3(BJ), rev-vdW-DF2 and above all RPBE put the prepared surface below the rebuilt one, which shifts their values wherever only one side is rebuilt.", "r²SCAN+rVV10": 2.31, "HSE06-D3(BJ)": 1.77, "rev-vdW-DF2": 1.5, "RPBE": -0.43, "ωB97M-V": 2.32}], "agreement": {"margin": 0.03, "all methods but RPBE": {"on_each_member's_sign": {"agree": 3, "disagree": 0}, "on_each_pair's_order": {"agree": 3, "disagree": 0}}, "all methods": {"on_each_member's_sign": {"agree": 2, "disagree": 1}, "on_each_pair's_order": {"agree": 3, "disagree": 0}}, "HSE06-D3(BJ) against r²SCAN+rVV10": {"on_each_member's_sign": {"agree": 3, "disagree": 0}, "on_each_pair's_order": {"agree": 3, "disagree": 0}, "mean_difference": -0.393, "mean_absolute_difference_as_percent_of_the_mean_size": 13.2, "mean_absolute_difference_in_changes_between_members_as_percent_of_their_mean_size": 17.0}, "rev-vdW-DF2 against r²SCAN+rVV10": {"on_each_member's_sign": {"agree": 3, "disagree": 0}, "on_each_pair's_order": {"agree": 3, "disagree": 0}, "mean_difference": -0.757, "mean_absolute_difference_as_percent_of_the_mean_size": 25.4, "mean_absolute_difference_in_changes_between_members_as_percent_of_their_mean_size": 11.9}, "ωB97M-V against r²SCAN+rVV10": {"on_each_member's_sign": {"agree": 3, "disagree": 0}, "on_each_pair's_order": {"agree": 3, "disagree": 0}, "mean_difference": 0.0133, "mean_absolute_difference_as_percent_of_the_mean_size": 0.7, "mean_absolute_difference_in_changes_between_members_as_percent_of_their_mean_size": 3.7}, "RPBE against r²SCAN+rVV10": {"on_each_member's_sign": {"agree": 2, "disagree": 1}, "on_each_pair's_order": {"agree": 3, "disagree": 0}, "mean_difference": -2.44, "mean_absolute_difference_as_percent_of_the_mean_size": 81.9, "mean_absolute_difference_in_changes_between_members_as_percent_of_their_mean_size": 54.8}}}]}